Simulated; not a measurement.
{"material": "amorphous SiO₂/largely crystalline HfO₂ with an oxide layer of 75% Mg and 25% Pr", "family": "dipole layers between amorphous silica and largely crystalline hafnia", "design": {"dopant": "Mg", "codopant": "Pr", "share": 25}, "added_cations_1e14_per_cm2": {"Mg": 5.44, "Pr": 1.81}, "method": "Learned potentials made this structure. NEP89 quenched the two films, and PET-MAD relaxed them, and then, with every mass set to 25 u, melted the middle of the stack at 5000 K, held it at 3200 K for 4.5 ps, cooled it to 1400 K in 9 ps and then to 100 K, and relaxed it. r²SCAN in our DFT code at 500 eV (PAW, Γ point, dipole correction) then relaxed it for up to 12 steps, towards 0.12 eV/Å. Atoms tagged 0 stayed where the potentials put them, and those tagged 2 moved as one body. The undoped stacks' and crystalline oxides' values were calculated beforehand in our DFT code, with the same PAW files. A threshold shift is the vacuum step of a blank, which is the same stack with a layer of HfO₂, less this stack's. The learned potential is poor for open 4f shells, so it melted La in place of Pr, and only the DFT relaxation tells the two apart. There Pr is trivalent, with its 4f electrons held in the core, so their levels are left out of the gap.", "check_against_measurements": "This method missed its check: for six elements, differences between mean shifts were 0.32 V off, where 0.25 was allowed and predicting no change gives 0.44. That supports a large change's direction, and not its size. The other quantities are unchecked. No measured shift was compared for Pr.", "limits": "There is no silicon channel, gate metal or fixed charge, and the layer was put at the interface by hand. The potentials have no explicit long-range electrostatics. PET-MAD's energies favour large dipoles more than r²SCAN's do, so it probably exaggerates differences between layers. The slab's free faces can set its gap. The melt's height is fixed by an assumed volume for each oxide, which the added thickness mostly repeats.", "note": "This is one small glass. Its step scatters from glass to glass by 0.6 to 1.2 V, depending on the layer, so only the mean of many is a prediction. A state's shares are as our DFT code divides it among the atoms, and another division would give other shares.", "caution": "Some of these results are doubtful; see the notes after them.", "zero_of_the_shifts": "The blank only adds HfO₂ to HfO₂, which should shift nothing, yet its vacuum step lies 0.26 ± 0.05 V from that of the stack with no layer, for an unknown cause. So the zero of these shifts is unsure by about that much, and those from the blank were mostly more negative than the measured ones.", "threshold_shift_of_all_cells_V": {"mean": -0.412, "standard_error": 0.072, "cells": 128, "mean_from_the_stack_with_no_layer": -0.147}, "r2SCAN": {"vacuum_step_hafnia_less_silica_eV": -0.754, "slab_gap_eV": 4.088, "highest_filled_state_shares": {"O": 0.94, "Si": 0.01, "Hf": 0.04, "Mg": 0.01, "Pr": 0.0}, "lowest_empty_state_shares": {"O": 0.39, "Si": 0.0, "Hf": 0.6, "Mg": 0.0, "Pr": 0.0}, "threshold_shift_V": -1.037, "largest_force_left_eV_per_angstrom": 0.063, "dopants": {"Mg": {"effective_coordination_number": 4.13, "oxygen_bond_angstrom": 2.032, "share_of_its_oxygens_on_Si": 0.52, "share_of_its_oxygens_on_Hf": 0.65}, "Pr": {"effective_coordination_number": 5.56, "oxygen_bond_angstrom": 2.402, "share_of_its_oxygens_on_Si": 0.36, "share_of_its_oxygens_on_Hf": 0.73}}, "Si_O_Si_bridges": 41, "oxygens_on_one_Si": 14, "O_O_bonds": 0}, "structure_from_the_learned_potentials": {"cell_angstrom": [10.5, 10.5, 29.0], "elements": "O O Si O Si O Si O O O O Si O Si O O Si O O O O O O Si O O O O Si O O O Si Si Si O O Si O O Si O Si O O Si Si O O Si O Si Si O Si Si O O O O O O O O O O O Si O O Si Si Hf O O Hf O Hf Hf O O O O O O Hf O Hf O O O O O Hf Hf O Hf Hf O O Hf Hf O O Hf Hf Hf O O Hf O Hf O O O O O O Hf Hf O O O Hf O Hf O O O O O O O O O O O O Hf O O O Hf Hf O O O O Mg O O Pr Mg Mg O O Mg O Pr Mg Mg", "tags": "11100011000100101010111111001111011110100100110001010000101110011011010122222211221222221121222212211121121121211122221212121121112111112112112111111111111111111", "positions_angstrom": [[5.725, 2.671, 9.802], [3.504, 5.822, 10.022], [1.118, 3.351, 12.925], [10.055, 2.446, 9.292], [4.059, 4.326, 6.342], [10.076, 6.903, 8.134], [4.279, 6.955, 10.953], [5.111, 9.91, 13.976], [9.13, 8.247, 6.256], [6.52, 6.773, 8.097], [8.006, 0.011, 6.188], [1.516, 0.331, 12.147], [5.602, 4.932, 6.276], [1.937, 6.441, 6.034], [0.627, 7.395, 10.088], [5.473, 0.71, 6.925], [5.801, 4.795, 12.229], [7.048, 4.171, 8.329], [6.767, 4.863, 13.48], [9.766, 10.467, 8.04], [8.885, 0.522, 10.564], [5.569, 7.806, 10.231], [1.784, 0.617, 10.532], [2.994, 1.469, 9.824], [3.029, 3.073, 10.073], [0.107, 3.532, 14.208], [3.003, 5.303, 5.496], [2.064, 6.485, 7.66], [8.128, 1.458, 11.697], [5.115, 3.269, 12.242], [1.233, 4.521, 9.198], [4.788, 6.056, 12.229], [3.913, 1.186, 6.769], [9.527, 6.733, 10.315], [6.964, 3.725, 9.869], [1.871, 9.216, 15.821], [10.167, 7.176, 14.588], [9.46, 9.825, 6.55], [6.537, 4.996, 10.772], [7.665, 1.368, 8.382], [1.809, 9.397, 6.292], [9.359, 5.132, 9.858], [6.841, 5.403, 7.274], [6.835, 9.361, 8.301], [8.251, 7.675, 9.848], [10.446, 3.906, 9.992], [6.793, 7.977, 9.156], [0.389, 10.054, 5.767], [3.007, 0.001, 6.059], [5.714, 9.162, 15.264], [3.948, 2.685, 6.05], [2.858, 4.521, 9.288], [1.074, 7.456, 8.495], [0.328, 6.162, 5.73], [9.141, 1.09, 9.057], [9.542, 6.713, 6.608], [8.758, 1.458, 13.132], [3.537, 4.511, 7.823], [0.37, 9.82, 12.658], [5.48, 7.557, 15.02], [0.284, 3.83, 11.579], [3.166, 1.264, 8.214], [1.465, 8.93, 7.855], [8.023, 2.941, 10.886], [3.404, 8.165, 11.474], [2.218, 7.992, 5.53], [1.053, 1.727, 12.801], [5.384, 2.021, 11.238], [8.254, 5.712, 6.494], [2.84, 10.496, 13.026], [6.946, 0.243, 7.431], [6.055, 6.354, 15.91], [9.828, 8.827, 23.066], [2.824, 2.33, 21.497], [8.073, 4.734, 23.493], [8.077, 0.919, 21.978], [9.822, 2.332, 21.494], [4.575, 0.919, 21.981], [4.711, 5.041, 18.042], [8.136, 1.321, 19.684], [2.825, 7.577, 21.481], [1.076, 9.971, 23.498], [9.272, 4.153, 19.17], [8.079, 9.976, 23.499], [9.826, 5.05, 21.678], [6.327, 8.828, 23.07], [6.325, 10.304, 21.689], [1.078, 6.165, 21.961], [4.657, 6.249, 19.822], [9.576, 9.589, 18.594], [4.573, 9.975, 23.504], [3.82, 2.046, 15.222], [9.831, 7.578, 21.478], [2.827, 3.583, 23.079], [6.326, 3.586, 23.074], [8.074, 2.29, 23.45], [2.71, 2.037, 19.266], [9.824, 3.584, 23.076], [9.828, 10.304, 21.682], [9.669, 6.951, 17.488], [3.222, 0.287, 15.053], [8.375, 5.222, 17.844], [4.578, 2.288, 23.454], [4.597, 1.12, 19.855], [6.22, 7.68, 19.377], [1.076, 0.918, 21.976], [9.891, 2.31, 19.346], [1.054, 6.515, 19.878], [1.076, 7.529, 23.437], [10.01, 7.774, 19.292], [1.076, 4.728, 23.494], [0.656, 3.188, 16.28], [6.619, 4.279, 18.349], [5.023, 5.088, 15.936], [6.326, 5.051, 21.673], [8.079, 7.535, 23.432], [6.321, 2.33, 21.494], [2.828, 5.048, 21.68], [2.809, 7.49, 19.338], [8.077, 6.168, 21.959], [2.032, 4.547, 15.971], [4.578, 4.732, 23.495], [9.689, 1.525, 17.454], [2.826, 8.826, 23.069], [0.99, 1.069, 19.91], [8.112, 0.136, 17.562], [1.072, 2.285, 23.451], [1.214, 3.018, 18.268], [7.198, 9.353, 15.899], [6.381, 1.232, 17.654], [6.328, 7.581, 21.48], [2.882, 0.594, 17.849], [2.485, 4.069, 13.181], [9.512, 4.346, 16.427], [7.662, 6.2, 15.765], [4.033, 3.436, 18.804], [4.58, 7.534, 23.432], [8.097, 6.748, 19.62], [4.905, 10.464, 18.225], [2.826, 10.302, 21.685], [1.37, 8.546, 18.368], [4.397, 8.778, 19.284], [4.577, 6.167, 21.96], [0.787, 10.258, 17.152], [4.593, 9.706, 16.344], [6.04, 6.778, 17.547], [3.14, 6.384, 17.752], [9.632, 9.898, 15.987], [3.576, 3.904, 14.795], [6.529, 1.005, 11.773], [4.218, 0.929, 10.832], [8.943, 5.151, 13.876], [4.388, 9.677, 12.156], [10.144, 0.612, 14.207], [1.155, 1.221, 15.621], [9.507, 6.706, 11.936], [6.363, 2.456, 19.354], [6.791, 9.399, 18.644], [1.376, 6.81, 16.221], [0.127, 7.952, 12.847], [8.815, 8.025, 15.819]]}, "structure_after_r2SCAN": {"cell_angstrom": [10.5, 10.5, 29.0], "elements": "O O Si O Si O Si O O O O Si O Si O O Si O O O O O O Si O O O O Si O O O Si Si Si O O Si O O Si O Si O O Si Si O O Si O Si Si O Si Si O O O O O O O O O O O Si O O Si Si Hf O O Hf O Hf Hf O O O O O O Hf O Hf O O O O O Hf Hf O Hf Hf O O Hf Hf O O Hf Hf Hf O O Hf O Hf O O O O O O Hf Hf O O O Hf O Hf O O O O O O O O O O O O Hf O O O Hf Hf O O O O Mg O O Pr Mg Mg O O Mg O Pr Mg Mg", "tags": "11100011000100101010111111001111011110100100110001010000101110011011010122222211221222221121222212211121121121211122221212121121112111112112112111111111111111111", "positions_angstrom": [[5.686, 2.713, 9.775], [3.452, 5.86, 9.996], [1.092, 3.42, 12.754], [10.055, 2.446, 9.292], [4.059, 4.326, 6.342], [10.076, 6.903, 8.134], [4.249, 6.972, 10.937], [5.122, 10.2, 13.745], [9.13, 8.247, 6.256], [6.52, 6.773, 8.097], [8.006, 0.011, 6.188], [1.448, 0.404, 12.029], [5.602, 4.932, 6.276], [1.937, 6.441, 6.034], [0.622, 7.4, 10.083], [5.473, 0.71, 6.925], [5.826, 4.841, 12.192], [7.048, 4.171, 8.329], [6.799, 4.958, 13.419], [9.766, 10.467, 8.04], [8.886, 0.526, 10.554], [5.546, 7.816, 10.214], [1.755, 0.642, 10.424], [2.976, 1.518, 9.797], [2.985, 3.114, 10.053], [0.094, 3.661, 14.021], [3.003, 5.303, 5.496], [2.064, 6.485, 7.66], [8.102, 1.478, 11.654], [5.157, 3.309, 12.218], [1.203, 4.536, 9.088], [4.754, 6.057, 12.199], [3.913, 1.186, 6.769], [9.499, 6.718, 10.222], [6.941, 3.742, 9.858], [1.88, 9.458, 15.656], [10.228, 7.368, 14.34], [9.46, 9.825, 6.55], [6.532, 5.04, 10.725], [7.665, 1.368, 8.382], [1.809, 9.397, 6.292], [9.306, 5.139, 9.725], [6.841, 5.403, 7.274], [6.835, 9.361, 8.301], [8.254, 7.71, 9.812], [10.414, 3.941, 9.89], [6.793, 7.977, 9.156], [0.389, 10.054, 5.767], [3.007, 0.001, 6.059], [5.757, 9.432, 14.996], [3.948, 2.685, 6.05], [2.823, 4.552, 9.264], [1.074, 7.456, 8.495], [0.328, 6.162, 5.73], [9.141, 1.09, 9.057], [9.542, 6.713, 6.608], [8.69, 1.502, 13.099], [3.537, 4.511, 7.823], [0.322, 9.875, 12.503], [5.562, 7.832, 14.685], [0.25, 3.968, 11.464], [3.166, 1.264, 8.214], [1.465, 8.93, 7.855], [8.012, 2.957, 10.838], [3.348, 8.17, 11.458], [2.218, 7.992, 5.53], [0.922, 1.805, 12.609], [5.371, 2.053, 11.212], [8.254, 5.712, 6.494], [2.768, 10.63, 12.922], [6.946, 0.243, 7.431], [6.095, 6.633, 15.614], [9.888, 9.155, 22.76], [2.884, 2.658, 21.191], [8.133, 5.062, 23.186], [8.136, 1.248, 21.671], [9.882, 2.66, 21.188], [4.635, 1.248, 21.674], [4.736, 5.356, 17.744], [8.181, 1.623, 19.414], [2.884, 7.906, 21.175], [1.136, 10.3, 23.192], [9.286, 4.441, 18.903], [8.139, 10.304, 23.192], [9.886, 5.379, 21.372], [6.386, 9.157, 22.764], [6.384, 10.633, 21.382], [1.137, 6.494, 21.654], [4.713, 6.555, 19.52], [9.614, 9.893, 18.348], [4.632, 10.304, 23.197], [3.861, 2.288, 15.073], [9.891, 7.906, 21.172], [2.886, 3.911, 22.773], [6.385, 3.915, 22.768], [8.133, 2.618, 23.144], [2.76, 2.327, 18.97], [9.884, 3.912, 22.77], [9.887, 10.633, 21.376], [9.725, 7.247, 17.224], [3.229, 0.541, 14.919], [8.411, 5.528, 17.595], [4.637, 2.616, 23.148], [4.661, 1.463, 19.546], [6.262, 7.984, 19.073], [1.136, 1.247, 21.67], [9.933, 2.607, 19.064], [1.118, 6.805, 19.575], [1.135, 7.858, 23.13], [10.067, 8.083, 19.027], [1.136, 5.056, 23.188], [0.687, 3.445, 16.039], [6.645, 4.597, 18.057], [5.046, 5.385, 15.656], [6.386, 5.38, 21.366], [8.138, 7.864, 23.126], [6.381, 2.659, 21.188], [2.887, 5.376, 21.374], [2.877, 7.806, 19.052], [8.136, 6.497, 21.652], [2.036, 4.824, 15.689], [4.637, 5.06, 23.188], [9.721, 1.82, 17.172], [2.885, 9.155, 22.762], [1.039, 1.34, 19.593], [8.16, 0.407, 17.253], [1.131, 2.613, 23.145], [1.24, 3.32, 18.02], [7.246, 9.631, 15.602], [6.449, 1.528, 17.352], [6.388, 7.909, 21.174], [2.947, 0.878, 17.552], [2.51, 4.044, 12.954], [9.568, 4.648, 16.183], [7.709, 6.482, 15.517], [3.994, 3.779, 18.481], [4.639, 7.863, 23.126], [8.146, 7.044, 19.329], [4.983, 10.767, 17.947], [2.885, 10.631, 21.379], [1.407, 8.871, 18.174], [4.46, 9.099, 19.027], [4.636, 6.495, 21.653], [0.826, 10.543, 16.977], [4.65, 9.921, 16.115], [6.067, 7.106, 17.238], [3.202, 6.729, 17.452], [9.678, 10.132, 15.777], [3.591, 4.125, 14.584], [6.52, 1.016, 11.667], [4.19, 0.981, 10.803], [8.989, 5.333, 13.775], [4.289, 9.751, 12.048], [10.151, 0.722, 14.077], [1.21, 1.464, 15.421], [9.476, 6.688, 11.834], [6.446, 2.76, 19.046], [6.844, 9.694, 18.339], [1.358, 7.09, 16.023], [0.209, 7.991, 12.542], [8.867, 8.291, 15.516]]}, "notes_on_the_results": {"known_limit": "Where our DFT code holds a lanthanide's 4f shell in the core, it uses pslibrary's PAW files with an added f projector. That projector was set by agreement with VASP, so a repeat in VASP isn't wholly independent. "}, "run_times": ["melt and quench of 2 cells with the learned potential PET-MAD, 64 runs (161 atoms): 2,188 to 4,863 s each on 4 vCPUs (AMD EPYC, Intel Xeon).", "r²SCAN relaxation in our DFT code, 128 runs (161 atoms): 121 to 919 s each on 16 vCPUs (AMD EPYC, Intel Xeon).", "HSE06 single point in our DFT code, 4 runs (161 atoms): 596 to 662 s each on 16 vCPUs (AMD EPYC)."]}